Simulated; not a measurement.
{"formula": "Ba3GaS4Cl", "space_group": "Pnma", "property": "lattice thermal conductivity", "of": {"temperature_K": 600}, "method": {"name": "the phonons' Boltzmann equation with three-phonon, four-phonon and isotope scattering, and wave-like tunnelling between branches, on forces from r²SCAN+rVV10", "program": "The DFT code, phono3py 4.13 and FourPhonon 1.3, with our own scripts for the force constants", "known_error": "In our tests near 300 K, some in PBEsol, crystals that were too anharmonic for this method or had imaginary modes came out at 0.3 to 4 times the measured value."}, "notes": ["An element's sites are numbered in the order in which the structure lists them.", "Wavevectors q are in the reciprocal axes of the conventional cell.", "The remaining notes are on the crystal's structure and ground state.", "The gap in r²SCAN+rVV10 is typically 20 to 30% too narrow, by our tests."], "caution": "Some of these results are doubtful; see the notes after them.", "structure": {"cell": {"a": 12.261, "b": 9.573, "c": 8.411}, "sites": [["Ba", "4c", 0.0186, 0.25, 0.0865], ["Ba", "8d", 0.1676, 0.0195, 0.5833], ["Ga", "4c", 0.3934, 0.25, 0.8104], ["S", "4c", 0.2119, 0.25, 0.8621], ["S", "4c", 0.4932, 0.25, 0.0366], ["S", "8d", 0.0736, 0.5478, 0.1873], ["Cl", "4c", 0.2685, 0.25, 0.3316]], "relaxed_in": "r²SCAN+rVV10", "starting_structure": "a measured one from the Crystallography Open Database"}, "values": {"conductivity_W_per_m_K": null}, "ground_state": {"method": "r²SCAN+rVV10", "program": "dft", "energy_above_hull_meV_per_atom": 0, "magnetic_order": "none"}, "notes_on_the_results": {"notes": ["The conductivity isn't settled, since at 600 K the calculated widths of its phonons are on average 9.3% of their frequencies, and we trust this perturbation theory only up to 8%. The fitted force constants give no imaginary phonon.", "The solution itself came to 0.51 W/(m K), as a mean over directions. That and the figures below may be far off, and count as no values. In our tests, crystals that were too anharmonic mostly came out at 0.4 to 0.9 times their measured conductivities, but CuI at 4 times. The force constants were fitted to the forces in 40 randomly displaced supercells, with Born charges found by perturbation theory with r²SCAN.", "By direction, the solution came to 0.48 W/(m K) along a, 0.57 along b and 0.49 along c.", "The heat capacity is 1.49 MJ/(m³ K). In displacements as large as classical thermal motion's, the cubic forces are 28% of the harmonic ones. The strongest bonds set that figure, which says little of a loosely held atom. Over all the modes, most of which carry little heat, the phonons' widths are on average 9.3% of their frequencies. Four-phonon collisions make 17% of the scattering of those that carry the heat.", "Half of the heat is carried by phonons below 31 cm⁻¹, and nine tenths below 93, in a spectrum that reaches 413 and whose widest gap runs from 229 to 349. Half is carried by free paths of over 9.0 nm, in modes that hold 0.44% of the heat capacity. Half is carried by phonons that are faster than 2.0 km/s, and half by those that live longer than 4.1 ps. These medians follow whichever modes still carry the heat, so more scattering can raise them.", "By frequency, in steps of 20 cm⁻¹ from zero, the shares of the heat are 11, 60, 13, 4, 4, 1, 1, 1, 1 and 0%, with 5% above 200. By branch, counted from the lowest at each wavevector, the first 6 carry 24, 22, 28, 2, 4 and 0%, and the other 102 together 19%.", "These are the 8 modes with the largest shares of the heat on this mesh of 125 wavevectors, each with its number of equivalent wavevectors, its frequency, speed and lifetime, and their joint share: branch 3 at q = (0, 1/5, 0), ×2, 31 cm⁻¹, 4.2 km/s, 7.3 ps, 5.9%; branch 3 at q = (1/5, 0, 0), ×2, 21 cm⁻¹, 3.9 km/s, 12 ps, 5.6%; branch 3 at q = (0, 0, 1/5), ×2, 31 cm⁻¹, 3.7 km/s, 7.1 ps, 5.2%; branch 3 at q = (1/5, 0, 1/5), ×4, 37 cm⁻¹, 3.5 km/s, 4.6 ps, 4.6%; branch 2 at q = (0, 1/5, 1/5), ×4, 23 cm⁻¹, 2.0 km/s, 9.2 ps, 3.1%; branch 3 at q = (1/5, 1/5, 0), ×4, 36 cm⁻¹, 3.8 km/s, 2.6 ps, 2.8%; branch 1 at q = (0, 0, 1/5), ×2, 18 cm⁻¹, 2.1 km/s, 11 ps, 2.7%; branch 2 at q = (1/5, 1/5, 1/5), ×8, 27 cm⁻¹, 2.0 km/s, 4.6 ps, 2.7%. The modes nearest Γ also stand for the longer waves that the mesh misses, so their shares, and those of the lowest frequencies, depend on the mesh. The four-phonon rates are sampled at random, so the lifetime and share of a mode that is scattered mostly that way can be far off.", "It would be 12% higher without four-phonon scattering, the same with one isotope of each element, and the same by relaxation times. Tunnelling between modes gives 46% of it, or 0.23 W/(m K), which is left out of the shares of the heat above. Our own correction for the longest sound waves, which phono3py's mesh samples poorly, gives 11% of the conductivity. In grains of 100 nm, whose walls scatter every phonon, it is 0.48 W/(m K), or 94% as much. That includes 0.23 W/(m K) of tunnelling, which was calculated again with the walls' scattering added to the modes' widths. Of the heat in those grains, tunnelling aside, half is carried below 34 cm⁻¹ and nine tenths below 103, and the lowest three branches carry 71%. With tunnelling, the conductivity within such a grain is 0.44 W/(m K) along a, 0.54 along b and 0.45 along c. Tunnelling isn't calculated again for the mean values without four-phonon scattering and with one isotope of each element, but is held at 0.23 W/(m K).", "By the fitted force constants, the lowest optical mode at Γ is 45 cm⁻¹, with 73% of its kinetic energy on Ba (68% on Ba2) and 21% on S; and the lowest mode of the waves that double the cell, at q = (1/2, 0, 0), is 28 cm⁻¹, moving the atoms mostly along b, with 67% of its kinetic energy on Ba (47% on Ba2 and 20% on Ba1) and 20% on S. Under 40 cm⁻¹ the fit can be off by tens of cm⁻¹, and can hide a weak instability. A mode can be low because its atoms are heavy, so these shares needn't show which atom is held most loosely.", "At 600 K its phonons are strongly damped. Heat then also shifts their frequencies, which is left out, and can change the value by a third or more.", "A separate calculation of its harmonic spectrum, by frozen waves, found no imaginary mode at its own wavevectors."]}, "run_times": {"this_property": ["Drawing of randomly displaced supercells: 3 s on 4 vCPUs (AMD EPYC).", "r²SCAN+rVV10 single point, 44 runs: from 8 s (108 atoms, 1 k-point) to 46 s (180 atoms, 2 k-points) on 16 vCPUs (AMD EPYC), summing to 17 min.", "r²SCAN DFPT permittivity and Born charges with their ground state (36 atoms, 12 k-points, further k-points of its own for the field's response): 44 s on 16 vCPUs (AMD EPYC).", "phono3py and FourPhonon, phonon Boltzmann transport with three-phonon scattering and randomly sampled four-phonon processes, after a fit of force constants to given forces (36 atoms, 125 three-phonon q-points): 5.1 min on 16 vCPUs (Intel Xeon).", "Together these used 6.0 vCPU-hours."]}}